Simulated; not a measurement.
{"formula": "AgScGeS3", "space_group": "Cmcm", "property": "electric field gradients and quadrupole couplings", "method": {"name": "r²SCAN", "program": "dft", "known_error": "In our tests on 74 crystals, 83 quadrupole couplings of various elements lay typically 10% from the measured ones, and within 25% four times in five, though small ones can be far off."}, "notes": ["The gradients are for atoms at rest. Vzz is the tensor's principal value of largest size. A coupling is the size of eQVzz/h, for the isotope's tabulated quadrupole moment Q (Stone, IAEA, INDC(NDS)-0833, 2021). A site's number counts its element's sites in the structure's order.", "The remaining notes are on the crystal's structure and ground state.", "r²SCAN puts Cu's and Ag's filled d levels too high, so such a compound's gap is typically 0.6 to 1.1 eV too narrow, and can close."], "caution": "Some of these results are doubtful; see the notes after them.", "values": {"sites": {"Ag": {"Vzz_1e21_V_per_m2": -16.9, "asymmetry": 0.07}, "Sc": {"Vzz_1e21_V_per_m2": 3.8, "asymmetry": 0.1, "Vzz_axis": "along c", "isotope": "45Sc", "quadrupole_coupling_size_MHz": 20.2, "highest_NQR_line_MHz": 4.33}, "Ge": {"Vzz_1e21_V_per_m2": -7.47, "asymmetry": 1.0, "isotope": "73Ge", "quadrupole_coupling_size_MHz": 35.4, "highest_NQR_line_MHz": 5.4}, "S1": {"Vzz_1e21_V_per_m2": -9.0, "asymmetry": 0.54, "isotope": "33S", "quadrupole_coupling_size_MHz": 15.1, "highest_NQR_line_MHz": 7.9}, "S2": {"Vzz_1e21_V_per_m2": 9.31, "asymmetry": 0.31, "isotope": "33S", "quadrupole_coupling_size_MHz": 15.6, "highest_NQR_line_MHz": 7.93}}}, "structure": {"cell": {"a": 3.67, "b": 13.746, "c": 10.032}, "sites": [["Ag", "4c", 0, 0.3298, 0.25], ["Sc", "4a", 0, 0, 0], ["Ge", "4c", 0, 0.6663, 0.25], ["S", "4c", 0, 0.0488, 0.25], ["S", "8f", 0, 0.3707, 0.0165]], "relaxed_in": "r²SCAN", "starting_structure": "a calculated one from the Open Quantum Materials Database"}, "ground_state": {"method": "r²SCAN", "program": "dft", "energy_above_hull_meV_per_atom": 94, "magnetic_order": "none"}, "notes_on_the_results": {"notes": ["Among the atoms of Sc, Vzz lies along 2 different directions.", "Where the asymmetry is near 1, Vzz's sign and axis say little."]}, "run_times": {"this_property": ["r²SCAN single point with electric field gradients (12 atoms, 160 k-points): 14 s on 4 vCPUs (AMD EPYC)."]}}